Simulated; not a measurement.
{"material": "amorphous InGaZnO₄", "defect": "In in place of Ga", "method": "These results are calculated by density functional theory, in the hybrid HSE06 unless a key names another functional. The film is modelled by 6 periodic cells, with no surface, which were chosen from 8 for a low energy and a wide gap. First the learned potential PET-MAD-S 1.6 quenched them from the melt at about 60 K/ps, with springs to keep hot anions from pairing. r²SCAN then aged each by keeping whichever of over 100 local disturbances lowered it, and r²SCAN+rVV10 relaxed it to zero stress. Plain r²SCAN then relaxed its atoms once more. Each site is a random Ga atom of a cell. The film only relaxes about the defect, and isn't melted or annealed with it, so an impurity that was there during growth may be bonded otherwise. Our plane-wave PAW DFT code relaxed each charge at fixed volume and spin, first in r²SCAN (500 eV) from distorted starts and from the neighbouring charges' structures, and then in HSE06 (450 eV) from the best of those, at the k-point (¼, ¼, ¼), with Γ too for the band edges. Spin–orbit coupling and zero-point motion are left out. Charged cells have Kumagai and Oba's correction, and vertical levels that of Gake et al., both in our own code, with the film's dielectric constants from perturbation theory in r²SCAN, at Γ in one to three of its cells.", "known_error": "In our tests, mostly on vacancies, H and main-group guests in oxides and nitrides, a site's thermodynamic level in HSE06 moved by 0.05 eV in VASP at the same structures (root mean square), by 0.2 in a cell four times as large, and by 0.2 with 60% more starts, which moved a mean of six sites by 0.1. Most hardly moved, and a few by 1 eV or more. Those starts moved HSE06's vertical levels by 0.4 eV, and formation energies in both HSE06 and r²SCAN by 0.2, apart from two sites in Si₃N₄. Where we compared them, HSE06's gaps of such cells lay from about 1.5 eV under measured ones (SiO₂ and AlN) to about 1 over (Nb₂O₅), so whether a level near an edge is in a real film's gap isn't settled.", "check_against_measurements": "In HSE06, eleven vertical levels in amorphous oxides were 0.9 eV from measured absorption, photoemission and detrapping energies (root mean square), which misses our bar of 0.6, though an absorption also has the attraction that these leave out. The error in a change was 1.2 eV, against 2.1 for predicting none. HSE06's thermodynamic levels in two silicate glasses failed against redox potentials in melts: under 80% of pairs were in order, and changes were worse than predicting none. A melt compensates each charge and these cells don't, and the errors follow the defect's charge, by about 1 eV for each unit.", "definitions": "A level is the Fermi level at which two relaxed charges are equal in energy, whatever barrier lies between them. A vertical level keeps the atoms of its first charge, and has no attraction between electron and hole. Each method's edges are its own highest filled and lowest empty levels of the same cell with nothing added. They can be tail states, and they and the film's own traps can lie on the miscoordinated atoms that a fast quench leaves. U is the level at which a charge gains an electron less that at which it loses one. It is given only at sites where every carrier is on or beside the defect, and the spin on the In changes in both steps with no bond between anions made or broken, so its mean needn't be the difference of the mean levels. A carrier counts as spread if under about half of it lies in a sphere of 15 atoms' volume. So small a cell can't hold a shallow, hydrogen-like state. A state with no unpaired electron is spin-restricted. Each method has its own state of each charge, which is the lowest that it found, except that one with a spread carrier has to be 0.7 eV lower to count, and one with a carrier trapped elsewhere 0.5 eV. Charges that weren't tried can be lower, as the film itself can trap further carriers. A bond is any contact within 0.45 Å of the covalent radii's sum that no third atom bridges at over 80°. Formation energies have the Fermi level at the method's own valence edge, and exchange atoms with tetragonal In and α-Ga. They leave out what the glass itself gained, where undoing the defect shows a gain. If the In held all the change, its formal valence would be the charge plus 3. An atom's spin or share is that in its Voronoi cell.", "charges_tried": ["+1", "0", "−1", "−2"], "site": "2 of 6", "place_angstrom": [10.82, 9.31, 8.26], "bonds_of_the_Ga_that_was_there_in_r2scan": "O at 1.87, O at 1.90, O at 1.91, O at 1.94, O at 1.99 Å", "the_host_cells_atoms_by_number_of_bonds_in_r2scan": {"Ga": {"4": 6, "5": 8, "6": 1}, "In": {"5": 10, "6": 5}, "O": {"3": 24, "4": 36}, "Zn": {"4": 9, "5": 6}}, "structure_before_relaxing_made_from_the_r2scan_host": {"lattice_angstrom": [[10.762, 0.066, 0.097], [0.063, 10.805, 0.177], [0.095, 0.18, 10.939]], "positions_angstrom": {"Ga1": [2.59, 1.94, 9.95], "Ga2": [9.46, 5.18, 1.3], "Ga3": [8.39, 5.13, 3.94], "Ga4": [1.26, 4.55, 8.1], "Ga5": [6.29, 9.72, 11.12], "Ga6": [4.01, 0.73, 1.12], "Ga7": [6.74, 2.55, 2.58], "Ga8": [10.68, 6.8, 5.81], "Ga9": [8.2, 8.57, 4.91], "Ga10": [0.87, 7.82, 10.65], "Ga11": [3.27, 10.95, 4.59], "Ga12": [5.03, 8.96, 6.16], "Ga13": [10.84, 10.17, 5.41], "Ga14": [7.65, 3.0, 7.92], "In15": [9.28, 6.02, 9.02], "In16": [0.11, 2.49, 3.29], "In17": [4.53, 4.32, 8.61], "In18": [1.58, 4.73, 0.12], "In19": [3.79, 6.86, 1.08], "In20": [5.02, 1.25, 7.4], "In21": [2.47, 7.81, 7.76], "In22": [6.45, 4.66, 0.59], "In23": [7.12, 6.26, 6.6], "In24": [5.58, 7.35, 9.18], "In25": [9.94, 1.98, 0.24], "In26": [10.5, 1.49, 8.12], "In27": [7.66, 9.73, 8.04], "In28": [9.11, 10.71, 2.88], "In29": [1.54, -0.77, 1.87], "O30": [0.79, 1.58, 9.8], "O31": [6.65, 2.2, 6.33], "O32": [8.01, 4.81, 7.81], "O33": [10.56, 5.55, 7.14], "O34": [3.7, 5.92, 4.23], "O35": [1.93, 3.27, 3.97], "O36": [2.5, 5.78, 7.56], "O37": [8.74, 2.41, 9.47], "O38": [5.19, 3.3, 3.35], "O39": [0.21, 6.23, 1.0], "O40": [3.24, 0.99, 2.78], "O41": [0.17, 4.73, 9.59], "O42": [0.91, 6.65, 4.17], "O43": [9.47, 10.35, 9.03], "O44": [1.7, 10.01, 4.28], "O45": [2.45, 6.85, 10.43], "O46": [6.78, 5.02, 4.88], "O47": [5.78, 6.3, 1.88], "O48": [5.98, 2.78, 8.81], "O49": [10.55, 3.63, 1.44], "O50": [3.52, 1.16, 5.84], "O51": [9.92, 0.97, 4.46], "O52": [4.34, 8.73, 8.19], "O53": [4.11, 3.74, 6.53], "O54": [4.89, 8.53, 10.82], "O55": [5.25, 6.01, 7.52], "O56": [10.02, 9.07, 4.0], "O57": [6.51, 7.97, 5.59], "O58": [0.98, 3.03, 7.03], "O59": [4.65, 9.75, 4.46], "O60": [8.87, 6.41, 2.65], "O61": [7.66, 8.47, 0.38], "O62": [3.41, 2.37, 0.53], "O63": [7.3, 1.08, 3.52], "O64": [8.87, 6.82, 5.34], "O65": [8.54, 0.46, 0.73], "O66": [9.07, 2.29, 6.86], "O67": [7.85, 4.05, 2.41], "O68": [2.81, 10.54, 0.41], "O69": [7.53, 7.61, 8.38], "O70": [5.66, 10.69, 1.51], "O71": [9.84, 4.11, 4.41], "O72": [6.04, 10.35, 6.89], "O73": [6.3, 2.59, 0.79], "O74": [10.92, 0.94, 1.97], "O75": [0.5, 8.24, 6.59], "O76": [1.64, 9.1, 9.21], "O77": [10.29, 7.79, 9.43], "O78": [2.63, 3.78, 9.35], "O79": [3.59, 0.92, 8.82], "O80": [8.37, 5.52, 10.86], "O81": [0.57, 10.71, 7.01], "O82": [2.87, 4.91, 1.76], "O83": [3.44, 7.96, 5.93], "O84": [5.09, 5.59, 10.27], "O85": [6.61, 10.75, 9.64], "O86": [8.71, 9.92, 6.14], "O87": [10.83, 8.96, 1.07], "O88": [7.55, 9.1, 3.23], "O89": [2.63, 8.15, 2.28], "Zn90": [9.31, 9.74, 10.92], "Zn91": [3.38, 3.04, 2.48], "Zn92": [2.5, 2.79, 5.85], "Zn93": [7.36, 7.53, 2.01], "Zn94": [2.01, 5.19, 3.55], "Zn95": [7.1, 1.61, 10.35], "Zn96": [2.75, 7.88, 4.16], "Zn97": [6.07, 10.35, 3.41], "Zn98": [5.56, 3.35, 5.28], "Zn99": [5.35, 5.39, 3.52], "Zn100": [10.04, 3.86, 6.28], "Zn101": [10.63, 7.55, 2.73], "Zn102": [8.13, 1.13, 5.47], "Zn103": [3.49, 9.87, 9.66], "Zn104": [3.84, 5.79, 6.11], "In105": [10.82, 9.31, 8.26]}}, "gap_in_hse06_ev": 2.61, "gap_in_r2scan_ev": 1.39, "levels": [{"charges": "+1/0", "above_valence_edge_in_hse06_ev": 0.65, "below_conduction_edge_in_hse06_ev": 1.96, "above_valence_edge_in_r2scan_ev": -0.02, "notes_on_hse06": ["Here a carrier lies mainly on the film's atoms beyond the defect's first neighbours at charge +1, in a trap that the film has anyway or that the defect made."]}, {"charges": "0/−1", "above_valence_edge_in_hse06_ev": null, "below_conduction_edge_in_hse06_ev": null, "notes_on_hse06": ["Here there is no value, as a carrier is spread over the cell at charge −1."]}, {"charges": "−1/−2", "above_valence_edge_in_hse06_ev": null, "below_conduction_edge_in_hse06_ev": null, "notes_on_hse06": ["Here there is no value, as a carrier is spread over the cell at charge −1 and −2."]}], "states_in_hse06": [{"charge": "+1", "unpaired_electrons": 1, "carriers": "some trapped elsewhere in the film", "lowest_of_the_charges_tried_at_fermi_levels": "below 0.65 eV", "formation_energy_in_r2scan_ev": 1.44, "correction_included_in_hse06_ev": 0.24, "bonds_of_the_added_In": "O at 2.03, O at 2.06, O at 2.10, O at 2.11, O at 2.11 Å", "atoms_with_most_spin": [{"atom": "O52", "spin": 0.55, "from_the_added_atom_angstrom": 4.4, "bonds": "Zn at 2.00, In at 2.13, In at 2.15 Å"}, {"atom": "O72", "spin": 0.4, "from_the_added_atom_angstrom": 5.2, "bonds": "Ga at 1.84, In at 2.14, In at 2.15 Å"}], "other_minima": [{"uncorrected_energy_over_this_in_hse06_ev": 0.21, "unpaired_electrons": 1}, {"uncorrected_energy_over_this_in_hse06_ev": 0.57, "unpaired_electrons": 1, "carriers": "on or beside the defect"}], "unpaired_electrons_tried_in_either_method": [1], "starts": {"HSE06": 3, "r²SCAN": 13}, "largest_force_ev_per_angstrom": 0.031, "relaxed_positions_of_atoms_that_moved_over_0.15_angstrom": {"Ga1": [2.54, 2.05, 9.84], "Ga12": [5.11, 8.86, 5.75], "Ga13": [11.0, 10.25, 5.3], "In15": [9.28, 5.85, 9.06], "O31": [6.59, 1.94, 6.39], "O32": [7.87, 4.81, 7.9], "O36": [2.39, 5.86, 7.4], "O40": [3.46, 1.17, 2.8], "O43": [9.29, 10.45, 9.07], "O44": [1.81, 10.09, 4.18], "O52": [4.29, 8.79, 8.38], "O57": [6.54, 7.84, 5.35], "O59": [4.77, 9.84, 4.26], "O62": [3.25, 2.39, 0.48], "O70": [5.65, 10.81, 1.35], "O72": [5.61, 9.95, 7.14], "O75": [0.63, 8.22, 6.44], "O77": [10.19, 7.64, 9.52], "O86": [8.43, 9.94, 6.17], "Zn97": [6.18, 10.45, 3.18], "Zn103": [3.32, 9.88, 9.76], "In105": [10.66, 9.22, 8.21]}}, {"charge": "0", "unpaired_electrons": 0, "lowest_of_the_charges_tried_at_fermi_levels": "above 0.65 eV", "formation_energy_in_r2scan_ev": 1.43, "bonds_of_the_added_In": "O at 2.03, O at 2.05, O at 2.11, O at 2.11, O at 2.11 Å", "unpaired_electrons_tried_in_either_method": [0], "starts": {"HSE06": 2, "r²SCAN": 7}, "largest_force_ev_per_angstrom": 0.023, "relaxed_positions_of_atoms_that_moved_over_0.15_angstrom": {"O40": [3.4, 1.08, 2.82], "O43": [9.33, 10.48, 9.09], "O75": [0.65, 8.21, 6.44], "O77": [10.21, 7.7, 9.53], "In105": [10.69, 9.26, 8.19]}}, {"charge": "−1", "unpaired_electrons": 1, "carriers": "some spread over the cell", "bonds_of_the_added_In": "O at 2.04, O at 2.06, O at 2.11, O at 2.11, O at 2.12 Å", "atoms_with_most_spin": [{"atom": "In16", "spin": 0.03, "from_the_added_atom_angstrom": 6.2, "bonds": "O at 2.08, O at 2.13, O at 2.14, O at 2.16, O at 2.21 Å"}], "unpaired_electrons_tried_in_either_method": [1], "starts": {"HSE06": 2, "r²SCAN": 11}, "largest_force_ev_per_angstrom": 0.017, "relaxed_positions_of_atoms_that_moved_over_0.15_angstrom": {"O40": [3.4, 1.08, 2.82], "O43": [9.33, 10.48, 9.09], "O75": [0.66, 8.22, 6.44], "O77": [10.22, 7.71, 9.53], "In105": [10.69, 9.26, 8.19]}}, {"charge": "−2", "unpaired_electrons": 0, "carriers": "some spread over the cell", "bonds_of_the_added_In": "O at 2.04, O at 2.06, O at 2.11, O at 2.11, O at 2.12 Å", "other_minima": [{"uncorrected_energy_over_this_in_hse06_ev": 0.96, "unpaired_electrons": 2}], "unpaired_electrons_tried_in_either_method": [0, 2], "starts": {"HSE06": 2, "r²SCAN": 19}, "largest_force_ev_per_angstrom": 0.02, "relaxed_positions_of_atoms_that_moved_over_0.15_angstrom": {"O40": [3.42, 1.08, 2.82], "O43": [9.33, 10.49, 9.09], "O75": [0.66, 8.22, 6.44]}}]}